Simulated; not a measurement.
{"formula": "Cr2Pt9Ga", "space_group": "P4/mmm", "property": "orbital make-up of the electronic states", "method": {"name": "r²SCAN, with Löwdin's projections of the states", "program": "our DFT code", "known_error": "In our tests on 61 crystals, our DFT code and VASP agreed within 0.05 eV on a centre and 1 point on a share nine times in ten, but another choice of orbitals often changes a share by 10 to 60% of itself, and typically moves a centre by 0.1 eV, or by 0.3 for an early metal's d and 0.7 for a metal's p."}, "notes": ["Our DFT code projects the states on free atoms' orbitals, made orthogonal by Löwdin's method, and our own script averages over energy, so counts and shares are approximate.", "A shell's centre is the mean energy of the middle 80% of its filled states, over all its element's atoms, and its marks are the means around their 10% and 90% points. Its count includes its share of the bonds, so a formally empty shell has one too.", "Energies are from the Fermi level, and states are counted down to −12 eV, or −17 for Cr 3d, Ga 4s and Ga 4p. A shell may have gaps between its marks, so its centre is a mean and needn't be a level. Weight in a distant band can pull a mark far out, and the centre too.", "Densities of states are of both spins, and are converged to about 5%, except beside narrow peaks and in dips. Those at the Fermi level are averaged over about 0.1 eV, so beside a steep edge they take in its tail.", "The rest of the states lies in shells that aren't named, such as most elements' outer s, or in no orbital, as between the atoms. Most metals' empty p shells aren't projected on, so their neighbours' counts and shares take in part of that weight.", "These states are calculated without spin–orbit coupling, which would split Pt 5d.", "The remaining notes are on the crystal's structure and ground state.", "r²SCAN puts the magnetic metals Cr, Fe and Co too low in energy beside many of their compounds, so one that has been made can seem unstable, most of all where that element is among its competing phases.", "r²SCAN can give a metal moments that are too large, or that the real one lacks, and can choose the wrong order."], "values": {"filled_shells": {"Cr 3d": {"electrons_per_atom": 4.9, "centre_eV": -2.12, "lower_mark_eV": -5.3, "upper_mark_eV": -0.3}, "Pt 5d": {"electrons_per_atom": 8.9, "centre_eV": -3.63, "lower_mark_eV": -6.1, "upper_mark_eV": -1.1}, "Ga 4s": {"electrons_per_atom": 1.3, "centre_eV": -7.07, "lower_mark_eV": -9.9, "upper_mark_eV": -1.0}, "Ga 4p": {"electrons_per_atom": 2.2, "centre_eV": -5.02, "lower_mark_eV": -7.9, "upper_mark_eV": -1.5}}, "states_at_the_fermi_level_per_eV_per_atom": 1.05, "mean_states_per_eV_per_atom_in_ranges_from_the_fermi_level": {"−1.5 to 0 eV": 0.96, "−0.3 to 0 eV": 1.0, "0 to 0.3 eV": 0.94, "0 to 1.5 eV": 0.42}, "shares_at_the_fermi_level_percent": {"Pt 5d": 71, "Cr 3d": 24, "Ga 4p": 1, "the rest": 4}, "states_at_the_fermi_level_per_eV_per_atom_of_its_element": {"Cr 3d": 1.49, "Pt 5d": 1.0, "Ga 4s": 0.043, "Ga 4p": 0.075}}, "structure": {"cell": {"a": 3.9, "c": 11.71}, "sites": [["Cr", "2g", 0, 0, 0.3354], ["Pt", "1c", 0.5, 0.5, 0], ["Pt", "2e", 0, 0.5, 0.5], ["Pt", "2h", 0.5, 0.5, 0.3328], ["Pt", "4i", 0, 0.5, 0.1675], ["Ga", "1a", 0, 0, 0]], "relaxed_in": "r²SCAN", "starting_structure": "a calculated one from the Alexandria database"}, "ground_state": {"method": "r²SCAN", "program": "our DFT code", "energy_above_hull_meV_per_atom": 6, "magnetic_order": "ferromagnetic"}, "notes_on_the_results": {"notes": ["Within 1.5 eV of the Fermi level the density of states, per eV and atom and averaged over about 0.1 eV, is highest (1.12) at the lower end of that range. Within 1.5 eV of the Fermi level it is lowest (0.17) at +1.25 eV."]}, "run_times": {"this_property": ["Our DFT code, r²SCAN single point with density of states (12 atoms, 243 k-points, 1,734-point k-mesh for the density of states, spin-polarised): 51 s on 16 vCPUs (AMD EPYC)."]}}